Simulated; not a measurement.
{"formula": "Y2Ni3PdAs4", "space_group": "P-4m2", "property": "relaxed structure and formation energy", "method": {"name": "r²SCAN", "program": "dft", "known_error": "On compounds other than oxides and halides in our tests, it missed measured formation enthalpies by 0.06 eV per atom and volumes by 1.6% on average. Its competing phases and elements may have used any of our builds. Put on one zero, their energies agreed within 0.13 meV per atom in nine of ten, but about one magnetic run in fifty ended in another state."}, "notes": ["A learned potential took the relaxation's first steps, and DFT finished it. No distortion of lower symmetry was looked for, except any that an order of spins or orbitals brings, so the crystal may be unstable against one.", "The hull is built from a list of measured and predicted phases of these elements, in the same method. Most of those were relaxed by a learned potential and then loosely by DFT, which in a few left the potential's cell as it was.", "In our tests the cohesive energies of 22 transition metals missed by 0.4 eV per atom on average, and a compound carries its elements' errors in proportion.", "The states at the Fermi level are averaged over about 0.1 eV.", "A label such as Ni1 counts that element's sites, in the structure's order.", "Our list of phases has no other structure of this formula, so none was compared."], "values": {"formation_energy_eV_per_atom": -0.854, "energy_above_hull_meV_per_atom": 58, "cohesive_energy_eV_per_atom": 4.63, "band_gap_eV": 0.0, "states_at_fermi_level_per_eV_per_atom": 0.36, "unenhanced_sommerfeld_coefficient_mJ_per_K2_per_mol_of_atoms": 0.85, "density_g_per_cm3": 7.62, "volume_Å3_per_atom": 16.56, "magnetic_order": "none", "dimensions_of_bonding": 3, "is_polar": false, "nearest_neighbours_Å": {"Ni–As": 2.3, "Pd–As": 2.48, "Y–As": 3.12}, "neighbours": {"Y": "8 As (4 at 3.12 and 4 at 3.16 Å), 7 Ni (2 at 3.18, 4 at 3.22 and 1 at 3.37 Å) and 2 Pd at 3.18 Å [1 more As at 3.70 Å]", "Ni1": "4 As at 2.48 Å, 4 Pd at 2.97 Å and 4 Y at 3.18 Å [NiAs₄ tetrahedron, angles 106 to 116°]", "Ni2": "5 As (1 at 2.30 and 4 at 2.36 Å) and 5 Y (4 at 3.22 and 1 at 3.37 Å) [distorted NiAs₅ square pyramid]", "Pd": "4 As at 2.48 Å, 4 Ni at 2.97 Å and 4 Y at 3.18 Å [PdAs₄ tetrahedron, angles 106 to 116°]", "As1 and As2": "4 Ni at 2.36 Å and 4 Y at 3.12 Å", "As3": "3 Ni (1 at 2.30 and 2 at 2.48 Å), 2 Pd at 2.48 Å and 4 Y at 3.16 Å"}, "shortest_distances_of_other_pairs_Å": {"Ni–Ni": 3.66}, "lowest_mixture_of_other_formulas": [{"formula": "Y6Ni20As13", "space_group": "P-6", "share_of_atoms": 0.423, "formation_energy_eV_per_atom": -0.731, "structure_is_by_analogy": true}, {"formula": "YAs", "space_group": "Fm-3m", "share_of_atoms": 0.27, "formation_energy_eV_per_atom": -1.816, "structure_is_from": "the Materials Project"}, {"formula": "NiPd2As2", "space_group": "Ibam", "share_of_atoms": 0.25, "formation_energy_eV_per_atom": -0.381, "structure_is_by_analogy": true}, {"formula": "Ni11As8", "space_group": "P4_12_12", "share_of_atoms": 0.057, "formation_energy_eV_per_atom": -0.309, "structure_is_from": "the Materials Project"}], "energy_above_that_mixture_meV_per_atom": 58}, "structure": {"cell": {"a": 4.202, "c": 9.382}, "sites": [["Y", "2g", 0, 0.5, 0.2544], ["Ni", "1a", 0, 0, 0], ["Ni", "2g", 0, 0.5, 0.6141], ["Pd", "1b", 0.5, 0.5, 0], ["As", "1c", 0.5, 0.5, 0.5], ["As", "1d", 0, 0, 0.5], ["As", "2g", 0, 0.5, 0.8596]], "relaxed_in": "r²SCAN", "before_relaxation": {"source": "a calculated one from the Alexandria database", "space_group": "P-4m2", "cell": {"a": 4.222, "c": 9.514}, "sites": [["Y", "2g", 0, 0.5, 0.2537], ["Ni", "1a", 0, 0, 0], ["Ni", "2g", 0, 0.5, 0.6161], ["Pd", "1b", 0.5, 0.5, 0], ["As", "1c", 0.5, 0.5, 0.5], ["As", "1d", 0, 0, 0.5], ["As", "2g", 0, 0.5, 0.86]]}}, "notes_on_the_results": {"notes": ["Through its 8 As, Y shares faces with 4 Y and 5 Ni, edges with 4 Y, 2 Ni and 2 Pd, and corners with 4 Y, 8 Ni and 4 Pd. Through its 4 As, Ni1 shares edges with 4 Y and 4 Pd, and corners with 8 Y and 8 Ni (Ni–As–Ni 116 to 122°). Through its 5 As, Ni2 shares faces with 5 Y, edges with 4 Ni, and corners with 4 Y, 6 Ni (Ni–As–Ni 122 to 126°) and 2 Pd. Through its 4 As, Pd shares edges with 4 Y and 4 Ni, and corners with 8 Y, 4 Ni and 4 Pd (Pd–As–Pd 116°).", "The formation energy is relative to hcp Y (ferromagnetic in r²SCAN, unlike the real metal; the moments lower that metal by about 40 meV per Y atom), ferromagnetic fcc Ni, fcc Pd (ferromagnetic in r²SCAN, unlike the real metal; the moments lower that metal by about 10 meV per Pd atom) and black As (not its usual form).", "No lower state came from starting with parallel or opposed spins."]}, "run_times": {"relaxation_and_ground_state": ["The learned potential PET-OMat, first guess at the structure, which DFT may not use (10 atoms): 8 s on 4 vCPUs (AMD EPYC).", "r²SCAN single point, 11 runs: from 11 s (10 atoms, 200 k-points, light settings) to 49 s (20 atoms, 98 k-points, spin-polarised, light settings) on 4 vCPUs (AMD EPYC), summing to 4.2 min.", "r²SCAN single point, 2 runs (20 atoms, spin-polarised, light settings): 16 s (108 k-points) and 28 s (128 k-points) on 16 vCPUs (AMD EPYC).", "r²SCAN relaxation, 2 runs (10 atoms): 12 s (256 k-points, 5 steps) and 16 s (576 k-points, 4 steps) on 16 vCPUs (AMD EPYC).", "r²SCAN single point with band energies (10 atoms, 294 k-points, bands at 144 k-points): 13 s on 16 vCPUs (AMD EPYC).", "Together these used 40 vCPU-minutes."]}}